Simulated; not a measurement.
{"step": "ZnCl2* → ZnCl* + Cl*", "face": "Ni(111)", "about": "Part of a network of reactions for the thermal atomic layer deposition of Ni on itself. The slab was cut from the crystal at rev-vdW-DF2's lattice (a = 3.497 Å), and is 6.1 Å thick, with its lowest 50% of atoms held. It's a magnet in rev-vdW-DF2, with up to 0.7 μB on an atom, and the learned potentials that proposed its structures take no spin. In rev-vdW-DF2's tests of this slab with Cl, CO and an adatom, a finer k-mesh than the energies' moved an energy of adsorption by up to 0.01 eV (0.8%), a wider cell (where the site was the same) by 0.007 eV (0.4%), and more held layers by 0.01 eV (0.6%), where the percentages are of those energies' mean size. r²SCAN+rVV10 makes the clean slab a stronger magnet than rev-vdW-DF2 does (0.81 μB an atom against 0.65), and can stand apart on it: counted from CH₄ and H₂, it puts a C atom 0.48 eV higher, against at most 0.13 on the pure metals without spin.", "method": "Plane-wave PAW DFT in our DFT code. rev-vdW-DF2 made the structures and vibrations, from starts that learned potentials proposed, and r²SCAN+rVV10, optB88-vdW and RPBE are single points on those structures. optB88-vdW is close kin to rev-vdW-DF2, so their agreement shows little, and RPBE has no dispersion, so it binds large fragments too weakly. A star marks what is adsorbed. Each fragment is alone in its cell on a clean face, where a film that grows is crowded and rough. Energies are electronic, with no zero-point energy unless they say so. The slab is Ni64, with its lowest 32 atoms held, in a cell of 0.85 nm² by 22.5 Å, with a dipole correction. Its k-mesh is 2×2 shifted for structures and 3×3 shifted for energies, which are extrapolated from a Gaussian smearing of 0.2 eV. Each energy had a search for lower electronic states. rev-vdW-DF2's also tested for a magnet, and the other methods have spin only where it found one. Wavenumbers are with the slab held still, so by the reduced mass the stretch of a bond to one of its atoms is too low, by up to about half where that atom is much the lighter. Reactants and products are each at their lowest found, and apart, from runs that aren't among those timed here. Free molecules and solids were relaxed in rev-vdW-DF2 too, in cells and meshes of their own, and each method has one cutoff for them and the slab. Atoms count as bonded within 1.22 times the sum of their covalent radii plus 0.1 Å, and hollows of different stacking aren't told apart.", "search": "The learned potential PET-MAD began 18 scans and 40 guesses with the bonds half made, and refined the lowest, which it also tried at 24 other places. Another learned potential climbed from 32 copies of the lowest tops. DFT tried 3 of the lowest paths, and a lower one may exist. Moves between sites and conformers are taken to be faster than the step. One calculator jumped between all these structures, which is the likely cause of any warning on its trajectory's energy.", "known_errors": ["Against 15 barriers of small molecules on Ru, Rh, Ir and NiAl, derived from measurements (three are those of functionals that match molecular beams, one of them RPBE), the mean absolute error was 0.41 eV (46% of the mean size) in rev-vdW-DF2, 0.50 (55%) in r²SCAN+rVV10, 0.35 (39%) in optB88-vdW and 0.16 (18%) in RPBE. On average rev-vdW-DF2 put the 7 from the gas 0.56 eV (77%) too low, the 5 splittings on the surface 0.29 eV (31%) too low and the 3 recombinations 0.28 eV (22%) too high. In rev-vdW-DF2, 29 differences between them of over 0.2 eV (0.87 on average) were 58% off, and 86% had the right sign. So rev-vdW-DF2 missed our pass mark (0.2 eV and 25%, with differences under 50% off and 85% right in sign). RPBE met it. Trends between faces are barely tested. No measured case had a halogen, a precursor or a large ligand, or was on Mo or a silicide.", "In all 26 whole reactions that were checked against tabulated enthalpies (of metal halides, carbonyls and RuO₄), all four methods put the way from the gaseous precursor to the film too far uphill, by a mean 1.6 to 1.9 eV a molecule (47% to 57% of the mean size). Their spread doesn't show this error, and how it's shared among the steps is unknown.", "A random 162 steps were searched again on PET-MAD alone, about three times as hard and from another seed. In rev-vdW-DF2 its top was over 0.1 eV lower (about 14% of a typical barrier) in 24, and that much higher in 11. Only 10 of the lower ones were converged saddles that lead to the products, and those were at most 0.5 eV lower.", "As a test of the program alone, VASP made r²SCAN+rVV10 single points on the same structures for 1099 steps of smaller fragments without spin. Its barriers differed from our DFT code's by a mean 0.004 eV (0.6% of their mean size), and by at most 0.03."], "outcome": "The top is a saddle that was converged on DFT's forces, with a negative curvature along its mode. DFT relaxations from its two sides gave the structures before and after it. Those could stop at 0.05 eV/Å, so either may be a shelf and no true minimum.", "top_above_the_reactants_eV": {"rev-vdW-DF2": 0.05, "r²SCAN+rVV10": 0.03, "optB88-vdW": 0.06, "RPBE": 0.1, "range": "0.07 eV, of values near zero (0.03 eV without RPBE)"}, "top_above_the_free_molecule_eV": {"rev-vdW-DF2": -1.64, "r²SCAN+rVV10": -2.04, "optB88-vdW": -1.69, "RPBE": -0.46, "range": "1.58 eV, 108% of their mean size (0.40 eV without RPBE)", "signs": "agree"}, "reaction_energy_eV": {"rev-vdW-DF2": -0.47, "r²SCAN+rVV10": -0.48, "optB88-vdW": -0.41, "RPBE": -0.67, "range": "0.26 eV, 51% of their mean size (0.07 eV without RPBE)", "signs": "agree"}, "rates": {"about": "By transition-state theory, at kT/h over the highest in free energy of the top and the two sides, with no tunnelling, diffusion or count of equivalent paths. Where two fragments meet, a constant is per site, and is to be multiplied by both coverages. The adsorbate's atoms vibrate harmonically on a rigid slab, with imaginary modes and those under 50 cm⁻¹ raised to that, which understates the entropy of what is loosely bound.", "°C": [200, 300, 400], "forward": {"rev-vdW-DF2_zero_point_change_to_the_top_eV": -0.01, "rev-vdW-DF2_prefactor_over_the_top_at_300_°C_per_s": "1.8e+12", "log10_rate_constant_per_s": {"rev-vdW-DF2": [11.8, 11.9, 12.0], "r²SCAN+rVV10": [12.0, 12.1, 12.1], "optB88-vdW": [11.7, 11.8, 11.9], "RPBE": [11.3, 11.5, 11.6], "range": [0.7, 0.6, 0.5], "range_without_RPBE": [0.3, 0.3, 0.2]}}, "backward": {"rev-vdW-DF2_zero_point_change_to_the_top_eV": -0.01, "rev-vdW-DF2_prefactor_over_the_top_at_300_°C_per_s": "1.8e+12", "log10_rate_constant_per_s": {"rev-vdW-DF2": [6.8, 7.8, 8.5], "r²SCAN+rVV10": [7.0, 8.0, 8.6], "optB88-vdW": [7.3, 8.2, 8.8], "RPBE": [4.2, 5.7, 6.6], "range": [3.1, 2.5, 2.2], "range_without_RPBE": [0.5, 0.4, 0.3]}}, "from_the_gas": {"about": "Of an ideal gas that is trapped at every collision, and then either leaves or takes this step, on 15 sites a nm².", "collisions_per_site_and_s_at_10_Pa": [6900.0, 6300.0, 5800.0], "log10_chance_per_collision": {"rev-vdW-DF2": [0.0, 0.0, 0.0], "r²SCAN+rVV10": [0.0, 0.0, 0.0], "optB88-vdW": [0.0, 0.0, 0.0], "RPBE": [0.0, -0.1, -0.3], "range": [0.0, 0.1, 0.3], "range_without_RPBE": [0.0, 0.0, 0.0]}}}, "in_rev-vdW-DF2": {"apart": {"ZnCl2*": "Zn to 3 Ni; Cl to 1 Ni (×2)", "ZnCl*": "Zn to 3 Ni", "Cl*": "Cl to 3 Ni"}, "along_the_path": {"before": {"eV_against_the_top_on_the_structures_mesh": -0.02, "parting_Zn1–Cl3_Å": 2.38, "bonded": "Zn to 3 Ni; Cl to 1 Ni (×2)"}, "top": {"eV_against_the_top_on_the_structures_mesh": 0.0, "parting_Zn1–Cl3_Å": 2.49, "bonded": "Zn to 3 Ni; Cl to 1 Ni (×2)"}, "after": {"eV_against_the_top_on_the_structures_mesh": -0.33, "parting_Zn1–Cl3_Å": 3.93, "bonded": "Zn to 3 Ni; Cl to 1 Ni; Cl to 3 Ni"}}, "at_the_top": {"bonds_to_the_slab_Å": {"Zn1–Ni(s)": [2.43, 2.45, 2.48], "Cl2–Ni(s)": [2.3], "Cl3–Ni(s)": [2.28]}, "own_bonds_Å": {"Zn1–Cl2": 2.38, "Zn1–Cl3": 2.49}, "bader_charge_e": -0.4, "bader_charges_e": {"Zn1": 0.6, "Cl2": -0.51, "Cl3": -0.5}, "work_function_eV": {"clean": 5.33, "with_it": 5.27}, "d_band_centre_of_the_bonded_atoms_when_clean_eV": -1.46, "moment_of_the_cell_μB": {"clean": 41.45, "with_it": 41.22}, "largest_move_of_a_slab_atom_Å": 0.17, "wavenumbers_cm-1": "43i 47 52 74 127 141 168 208 233", "structure_Å": "Zn1 0.00 0.00 1.92; Cl2 2.03 1.13 2.43; Cl3 -1.81 1.68 2.23; Ni(s) -0.08 1.30 -0.12; Ni(s) 1.16 -0.91 -0.03; Ni(s) -1.30 -0.90 0.02; Ni(s) 2.39 1.26 0.17; Ni(s) -2.55 1.27 0.11"}}, "notes": ["No barrier was sought between the gas and its adsorbed state."], "run_times": ["a search for a fragment's poses with the learned potential PET-MAD (67 atoms): 229 s on 16 vCPUs (AMD EPYC).", "a search for a step's saddles with the learned potential PET-MAD (67 atoms): 505 s on 16 vCPUs (AMD EPYC).", "rev-vdW-DF2 search for a saddle and its ends in our DFT code, with the learned potential PET-MAD choosing the steps, 2 runs (67 atoms): 549 to 1,058 s each on 16 vCPUs (AMD EPYC, Intel Xeon).", "rev-vdW-DF2 relaxation of a slab in our DFT code (64 atoms): 78 s on 16 vCPUs (AMD EPYC).", "rev-vdW-DF2 single point on a slab in our DFT code, with a search for lower electronic states, 3 runs (64 to 67 atoms): 145 to 168 s each on 16 vCPUs (AMD EPYC, Intel Xeon).", "r²SCAN+rVV10 single point on a slab in our DFT code, with a search for lower electronic states, 2 runs (64 to 67 atoms): 550 to 888 s each on 16 vCPUs (Intel Xeon).", "optB88-vdW single point on a slab in our DFT code, with a search for lower electronic states, 2 runs (64 to 67 atoms): 158 to 287 s each on 16 vCPUs (AMD EPYC, Intel Xeon).", "RPBE single point on a slab in our DFT code, with a search for lower electronic states, 2 runs (64 to 67 atoms): 117 to 316 s each on 16 vCPUs (AMD EPYC, Intel Xeon).", "searches for saddles and their ends with a learned potential, and not DFT (67 atoms): 13 s on one shared H100.", "rev-vdW-DF2 force constants of an adsorbate by finite differences in our DFT code (67 atoms): 265 s on 16 vCPUs (AMD EPYC)."]}